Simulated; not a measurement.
{"formula": "InPuOS2", "space_group": "P4/nmm", "property": "magnetic ground state among collinear orders", "method": {"name": "r²SCAN", "program": "dft", "known_error": "On compounds of Ce, Yb and the actinides in our tests, it told rightly whether a magnet has a net moment or is an antiferromagnet in 29 of 41, and gave moments to 30 of 43 that have no magnetic order."}, "notes": ["The moments are spins alone, and a site's is that within a sphere whose radius is about 0.4 of its atom's shortest bond.", "A label such as S1 counts that element's sites, in the structure's order.", "The values with spin–orbit coupling rest on a further run, with no atom moved and the spins started along c. All the others leave it out. A small change in an actinide's spin doesn't show that the coupling matters little.", "The polarisation is averaged over about 0.1 eV.", "A partly filled 5f shell has several states in r²SCAN, and a calculation can end in one that is up to 0.1 eV per atom above the lowest, with another gap and another ranking of the magnetic orders.", "The moments on plutonium are the spins alone, without the orbital moment, which opposes the spin and is usually as large or larger. The real moments on plutonium, and their order, may be quite different, or they may vanish. With five 5f electrons plutonium's real moment is about 1 μB at most, and with six it is zero, so a larger spin here doesn't mean a larger real moment.", "r²SCAN puts the filled 5f levels of plutonium too high and the empty ones too low, which can close a gap, and then makes its magnetic order and spin polarisation unreliable.", "r²SCAN can give a metal moments that are too large, or that the real one lacks, and can choose the wrong order."], "caution": "Some of these results are doubtful; see the notes after them.", "values": {"magnetic_order": "ferromagnetic", "kind_of_order_is_decided_in_this_method": false, "net_moment_μB_per_formula_unit": 4.62, "magnetisation_T": 0.55, "site_moments_μB": {"Pu": 4.1, "O": -0.05, "S1": -0.05}, "spin_polarisation_at_fermi_level_percent": 70, "with_spin_orbit": {"sizes_of_spin_moments_μB": {"Pu": 3.92}, "net_spin_moment_μB_per_formula_unit": 4.43}, "without_it_on_the_same_k_points": {"sizes_of_spin_moments_μB": {"Pu": 4.1}, "net_spin_moment_μB_per_formula_unit": 4.6}, "list_of_orders_from_another_structure_or_filling": [{"order": "spins opposed in 1/4 of the Pu–Pu pairs at 3.74 Å, half at 3.87 Å and 3/4 at 10.81 Å", "energy_meV_per_magnetic_atom": -70}, {"order": "spins opposed in 1/4 of the Pu–Pu pairs at 3.74 Å, half at 3.87 Å and 1/4 at 10.81 Å", "energy_meV_per_magnetic_atom": -69}, {"order": "spins opposed in half of the Pu–Pu pairs at 3.74 Å, half at 3.87 Å and half at 10.81 Å", "energy_meV_per_magnetic_atom": -48}, {"order": "parallel spins", "energy_meV_per_magnetic_atom": 0}, {"order": "spins opposed in all of the Pu–Pu pairs at 3.74 Å, none at 3.87 Å and none at 10.81 Å", "energy_meV_per_magnetic_atom": 145}]}, "structure": {"origin_choice": 2, "cell": {"a": 3.85, "c": 13.085}, "sites": [["In", "2c", 0.25, 0.25, 0.3883], ["Pu", "2c", 0.25, 0.25, 0.902], ["O", "2a", 0.75, 0.25, 0], ["S", "2c", 0.25, 0.25, 0.1958], ["S", "2c", 0.25, 0.25, 0.5991]], "relaxed_in": "r²SCAN", "starting_structure": "a calculated one from the Alexandria database"}, "ground_state": {"method": "r²SCAN", "program": "dft", "energy_above_hull_meV_per_atom": 0}, "notes_on_the_results": {"notes": ["By their coarse meshes of k-points, the list's energies can be several meV off.", "The magnetic order is undecided, since an order that lay near or below parallel spins in rougher runs has no final run on this structure. The values are for the lowest that has one.", "This is the lowest state found from 12 collinear starts. The list's distances and energies, per Pu, are from rougher runs with fewer k-points, on the structure to which parallel spins first relaxed. With the two compared states relaxed and with the full k-points, the best other state lies 11.8 meV per Pu higher. The list leaves out further states, from +1.3 up.", "Parallel spins gain 90 meV per Pu on leaving the crystal's symmetry, under which the electrons share a degenerate level's orbitals equally. That comes from filling some of those orbitals rather than others, together with the distortion, and mostly from the filling if the atoms hardly move.", "Spin–orbit coupling, which the search of orders leaves out, splits an f shell's levels by itself, so the real crystal may gain nothing by distorting.", "A distortion to a lower symmetry strains the crystal by up to 0.3% and shifts atoms by up to 0.01 Å, which is averaged out in the structure that is given.", "Another order, which lay 1.3 meV per Pu above parallel spins in the rougher runs, has no final run on this state's structure. So their lead may be smaller.", "The list is from before parallel spins gained 90 meV per Pu, so its differences hold much of that gain, and aren't couplings of the spins.", "Spin–orbit coupling takes the ground state's density of states at the Fermi level from 0.41 to 0.52 per eV per atom."]}}